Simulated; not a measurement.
{"formula": "K2UF6", "space_group": "P-62m", "property": "lattice thermal conductivity", "of": {"temperature_K": 600}, "method": {"name": "the phonons' Boltzmann equation with three-phonon, four-phonon and isotope scattering but none by spins, and wave-like tunnelling between branches, on forces from r²SCAN+U", "program": "The DFT code, phono3py 4.13 and FourPhonon 1.3, with our own scripts for the force constants", "known_error": "In our tests near 300 K, some in PBEsol, crystals that were too anharmonic for this method or had imaginary modes came out at 0.3 to 4 times the measured value."}, "notes": ["The forces are those of the antiferromagnetic state that was calculated, at 0 K. Heat that the spins carry is left out, and so is their scattering of phonons. That scattering would lower the lattice's part, above all where the spins are disordered. In our test at 300 K, MnF₂, MnO and MnTe, and NiO and Fe₂O₃ with a U, came out at 0.7 to 1.4 times their measured conductivities, but Cr₂O₃ at 3.4 times.", "An element's sites are numbered in the order in which the structure lists them.", "Wavevectors q are in the reciprocal axes of the conventional cell.", "The vibrations are calculated without spin–orbit coupling, which can shift them with such heavy atoms.", "The remaining notes are on the crystal's structure and ground state.", "The ground state's moments on uranium are the spins alone, without the orbital moments that spin–orbit coupling brings. The real moments on uranium, and their order, may be quite different, or they may vanish.", "In our tests on UO₂, CeO₂ and CeF₃, the gap in r²SCAN+U was about 1 to 3 eV too narrow (against the measured gaps in Chen and Kaltsoyannis, J. Phys. Chem. C 126, 11426, 2022; Lukens et al., Chemical Science, 2023; and Itoh et al., Journal of Luminescence, 2009).", "With spin–orbit coupling a gap in r²SCAN+U is usually too narrow, so it needn't be nearer the real one than the gap without.", "r²SCAN+U can choose the wrong magnetic order, or give one to a crystal that really has none."], "caution": "Some of these results are doubtful; see the notes after them.", "structure": {"cell": {"a": 6.548, "c": 3.713}, "sites": [["K", "2c", "1/3", "2/3", 0], ["U", "1b", 0, 0, 0.5], ["F", "3f", 0.2272, 0, 0], ["F", "3g", 0.6536, 0, 0.5]], "relaxed_in": "r²SCAN+U (U = 1 eV on uranium)", "starting_structure": "a measured one from the Crystallography Open Database"}, "values": {"conductivity_W_per_m_K": null}, "ground_state": {"method": "r²SCAN+U", "program": "dft", "energy_above_hull_meV_per_atom": 0, "magnetic_order": "antiferromagnetic"}, "notes_on_the_results": {"notes": ["The conductivity isn't settled, since at 600 K the calculated widths of its phonons are on average 11.5% of their frequencies, and we trust this perturbation theory only up to 8%. The fitted force constants give no imaginary phonon.", "The solution itself came to 1.15 W/(m K), as a mean over directions. That and the figures below may be far off, and count as no values. In our tests, crystals that were too anharmonic mostly came out at 0.4 to 0.9 times their measured conductivities, but CuI at 4 times. The force constants were fitted to the forces in 52 randomly displaced supercells, with Born charges found by perturbation theory with PBEsol+U, on the crystal as relaxed in that, with a U of 4 eV on uranium.", "By direction, the solution came to 0.84 W/(m K) in the plane of a and b, and 1.77 along c.", "The heat capacity is 2.63 MJ/(m³ K). In displacements as large as classical thermal motion's, the cubic forces are 29% of the harmonic ones. The strongest bonds set that figure, which says little of a loosely held atom. Over all the modes, most of which carry little heat, the phonons' widths are on average 11.5% of their frequencies. Four-phonon collisions make 25% of the scattering of those that carry the heat.", "Half of the heat is carried by phonons below 51 cm⁻¹, and nine tenths below 209, in a spectrum that reaches 463. Half is carried by free paths of over 3.9 nm, in modes that hold 1.4% of the heat capacity. Half is carried by phonons that are faster than 2.3 km/s, and half by those that live longer than 1.5 ps. These medians follow whichever modes still carry the heat, so more scattering can raise them. Those figures are of the mean over directions. In the worst one, half of the heat is carried by modes that hold 0.34% of the heat capacity, and the carriers' velocities have a median component that way of 1.6 km/s, and their lifetimes a median of 2.9 ps. In the best, those are 1.3%, 2.5 km/s and 1.1 ps.", "By frequency, in steps of 50 cm⁻¹ from zero, the shares of the heat are 48, 30, 9, 3, 3, 1 and 1%, with 5% above 350. By branch, counted from the lowest at each wavevector, the first 6 carry 16, 28, 32, 2, 3 and 3%, and the other 21 together 15%.", "These are the 8 modes with the largest shares of the heat on this mesh of 1,215 wavevectors, each with its number of equivalent wavevectors, its frequency, speed and lifetime, and their joint share: branch 3 at q = (1/9, 0, 0), ×6, 25 cm⁻¹, 3.7 km/s, 12 ps, 5.9%; branch 3 at q = (1/9, 0, 1/15), ×12, 36 cm⁻¹, 4.3 km/s, 4.2 ps, 4.6%; branch 3 at q = (0, 0, 1/15), ×2, 31 cm⁻¹, 5.0 km/s, 14 ps, 4.2%; branch 2 at q = (1/9, 0, 1/15), ×12, 24 cm⁻¹, 2.6 km/s, 10 ps, 4.2%; branch 2 at q = (1/9, 0, 0), ×6, 13 cm⁻¹, 2.0 km/s, 20 ps, 2.7%; branch 3 at q = (1/9, 0, 2/15), ×12, 62 cm⁻¹, 4.4 km/s, 2.2 ps, 2.0%; branch 2 at q = (1/9, 1/9, 1/15), ×12, 32 cm⁻¹, 2.8 km/s, 5.0 ps, 1.9%; branch 2 at q = (2/9, 1/9, 1/15), ×24, 41 cm⁻¹, 3.1 km/s, 2.2 ps, 1.9%. The modes nearest Γ also stand for the longer waves that the mesh misses, so their shares, and those of the lowest frequencies, depend on the mesh. The four-phonon rates are sampled at random, so the lifetime and share of a mode that is scattered mostly that way can be far off.", "It would be 26% higher without four-phonon scattering, the same with one isotope of each element, and the same by relaxation times, which treat every collision as resisting the flow. Tunnelling between modes gives 32% of it, or 0.37 W/(m K), which is left out of the shares of the heat above. Our own correction for the longest sound waves, which phono3py's mesh samples poorly, gives 7% of the conductivity. In grains of 100 nm, whose walls scatter every phonon, it is 1.06 W/(m K), or 92% as much. That includes 0.37 W/(m K) of tunnelling, which was calculated again with the walls' scattering added to the modes' widths. Of the heat in those grains, tunnelling aside, half is carried below 58 cm⁻¹ and nine tenths below 223, and the lowest three branches carry 73%. With tunnelling, the conductivity within such a grain is 0.77 W/(m K) along a, 0.77 along b and 1.65 along c. Tunnelling isn't calculated again for the mean values without four-phonon scattering and with one isotope of each element, but is held at 0.37 W/(m K).", "By the fitted force constants, the lowest optical mode at Γ is 75 cm⁻¹, moving the atoms mostly along c, with 100% of its kinetic energy on K; and the lowest mode of the waves that double the cell, at M, is 39 cm⁻¹, moving the atoms mostly along c, with 72% of its kinetic energy on U and 23% on F (13% on F1 and 10% on F2). Under 40 cm⁻¹ the fit can be off by tens of cm⁻¹, and can hide a weak instability. A mode can be low because its atoms are heavy, so these shares needn't show which atom is held most loosely.", "At 600 K its phonons are strongly damped. Heat then also shifts their frequencies, which is left out, and can change the value by a third or more.", "A separate calculation of its harmonic spectrum, by frozen waves, found no imaginary mode at its own wavevectors."]}, "run_times": {"this_property": ["Drawing of randomly displaced supercells: 2 s on 4 vCPUs (AMD EPYC).", "r²SCAN+U single point, 55 runs (spin-polarised): from 1.7 min (54 atoms, 2×2×2 k-mesh) to 20 min (90 atoms, 18 k-points) on 16 vCPUs (AMD EPYC), summing to 5.5 h.", "r²SCAN+U single point (72 atoms, 2×2×2 k-mesh, spin-polarised): 6.5 min on 32 vCPUs (AMD EPYC).", "r²SCAN+U single point, with its SCF unconverged (72 atoms, 2×2×2 k-mesh, spin-polarised): 9.9 min on 16 vCPUs (AMD EPYC).", "PBEsol+U single point, 5 runs (18 atoms, spin-polarised): from 7 s (3×3×3 k-mesh, light settings) to 22 s (180 k-points) on 4 vCPUs (AMD EPYC), summing to 63 s.", "PBEsol+U search for the lowest filling of the orbitals, 2 runs (18 atoms, 18 k-points, spin-polarised, light settings): 7 to 28 s each on 4 vCPUs (AMD EPYC).", "PBEsol+U relaxation (18 atoms, 48 k-points, spin-polarised, 5 steps): 45 s on 4 vCPUs (AMD EPYC).", "PBEsol+U single point with band energies, 2 runs (18 atoms, 180 k-points, spin-polarised): 16 s (bands at 29 k-points) and 22 s (bands at 53 k-points) on 16 vCPUs (AMD EPYC).", "PBEsol+U DFPT permittivity and Born charges with their ground state (18 atoms, 48 k-points, spin-polarised): 72 s on 16 vCPUs (AMD EPYC).", "phono3py and FourPhonon, phonon Boltzmann transport with three-phonon scattering and randomly sampled four-phonon processes, after a fit of force constants to given forces (9 atoms, 1,215 three-phonon q-points): 3.9 min on 16 vCPUs (AMD EPYC).", "Together these used 95 vCPU-hours."]}}